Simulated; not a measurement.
{"formula": "K2HgSe2", "space_group": "C2/m", "property": "Bader charges", "method": {"name": "r²SCAN+rVV10, with Bader's analysis of the density", "program": "our DFT code", "known_error": "In our tests on over 100 crystals, our DFT code's and VASP's mean charges of an element differed by 0.01 e in the median, and by about 0.3 e at most, in perchlorates, where our DFT code's match a calculation with all the electrons."}, "notes": ["A Bader charge is not an oxidation state: in a salt it's usually smaller, and in an alloy it also counts how the atoms share the space.", "Our own script averages the atoms' charges, and gives any maximum of the density on a bond between two like atoms of a non-metal or metalloid to those atoms.", "The values leave out spin–orbit coupling.", "The remaining notes are on the crystal's structure and ground state.", "The gap in r²SCAN+rVV10 is typically 20 to 30% too narrow, by our tests."], "caution": "The crystal's structure or ground state is in some doubt; see the notes after the results.", "values": {"mean_charges_e": {"K": 0.81, "Hg": 0.2, "Se": -0.91}, "mean_basin_volumes_Å3": {"K": 23.0, "Hg": 38.6, "Se": 45.3}}, "structure": {"cell": {"a": 6.707, "b": 6.602, "c": 8.43, "beta": 106.36}, "sites": [["K", "4i", 0.282, 0, 0.6853], ["Hg", "2a", 0, 0, 0], ["Se", "4i", 0.2177, 0, 0.2835]], "relaxed_in": "r²SCAN+rVV10", "starting_structure": "a calculated one from the Alexandria database"}, "ground_state": {"method": "r²SCAN+rVV10", "program": "our DFT code", "energy_above_hull_meV_per_atom": 22, "magnetic_order": "none"}, "notes_on_the_results": {"notes": ["The basins leave out 2% of the cell, where the density is under 0.001 electrons per bohr³.", "The remaining notes are on the crystal's structure and ground state.", "The crystal lies 22 meV per atom above another structure of this formula, one from our own calculations in space group Pbam."]}, "run_times": {"this_property": ["Our DFT code, r²SCAN+rVV10 single point with Bader charges (5 atoms, 243 k-points): 23 s on 4 vCPUs (Intel Xeon)."]}}